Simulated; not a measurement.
{"formula": "C16H16N2OS", "space_group": "P-1", "property": "orbital make-up of the electronic states", "method": {"name": "r²SCAN+rVV10, with Löwdin's projections of the states", "program": "our DFT code", "known_error": "In our tests on 61 crystals, our DFT code and VASP agreed within 0.05 eV on a centre and 1 point on a share nine times in ten, but another choice of orbitals often changes a share by 10 to 60% of itself, and typically moves a centre by 0.1 eV, or by 0.3 for an early metal's d and 0.7 for a metal's p."}, "notes": ["Our DFT code projects the states on free atoms' orbitals, made orthogonal by Löwdin's method, and our own script averages over energy, so counts and shares are approximate.", "A shell's centre is the mean energy of the middle 80% of its filled states, over all its element's atoms, and its marks are the means around their 10% and 90% points. Its count includes its share of the bonds, so a formally empty shell has one too.", "Energies are from the valence-band top, and states are counted down to −12 eV. A shell may have gaps between its marks, so its centre is a mean and needn't be a level. Weight in a distant band can pull a mark far out, and the centre too.", "The shares of the highest filled and the lowest empty state are means over any states that are degenerate with them. Those within 0.3 eV can differ, since a flatter band nearby can outweigh that state.", "The rest of the states lies in shells that aren't named, such as most elements' outer s, or in no orbital, as between the atoms.", "The remaining notes are on the crystal's structure and ground state.", "In a crystal of molecules, the gap in r²SCAN+rVV10 was typically 35 to 45% narrower than by G₀W₀ in our tests."], "caution": "Some of these results are doubtful; see the notes after them.", "structure": {"cell": {"a": 6.268, "b": 9.777, "c": 11.304, "alpha": 78.62, "beta": 91.14, "gamma": 88.59}, "sites": [["C", "2i", 0.014, 0.1074, 0.3255], ["C", "2i", -0.0016, 0.7856, 0.194], ["C", "2i", 0.0098, 0.6211, 0.8038], ["C", "2i", 0.0298, 0.6591, 0.4005], ["C", "2i", 0.1118, 0.6924, 0.2845], ["C", "2i", 0.1593, 0.2917, 0.1782], ["C", "2i", 0.1674, 0.2863, 0.576], ["C", "2i", 0.17, 0.1551, 0.2429], ["C", "2i", 0.1567, 0.8066, 0.6541], ["C", "2i", 0.1676, 0.6686, 0.721], ["C", "2i", 0.1998, 0.1594, 0.7822], ["C", "2i", 0.2832, 0.1974, 0.6673], ["C", "2i", 0.3192, 0.0579, 0.8789], ["C", "2i", 0.3215, 0.8648, 0.5653], ["C", "2i", 0.3485, 0.5734, 0.7052], ["C", "2i", 0.403, 0.6036, 0.1695], ["H", "2i", 0.0213, -0.0001, 0.3741], ["H", "2i", 0.018, 0.5144, 0.8543], ["H", "2i", 0.0623, 0.8137, 0.1048], ["H", "2i", 0.122, 0.5901, 0.4712], ["H", "2i", 0.2325, 0.3149, 0.4866], ["H", "2i", 0.2988, 0.9506, 0.8666], ["H", "2i", 0.2796, 0.3291, 0.1128], ["H", "2i", 0.2994, 0.085, 0.2283], ["H", "2i", 0.3037, 0.9781, 0.5422], ["H", "2i", 0.2623, 0.0641, 0.9684], ["H", "2i", 0.3031, 0.8236, 0.4827], ["H", "2i", 0.3645, 0.5094, 0.8894], ["H", "2i", 0.3761, 0.5662, 0.347], ["H", "2i", 0.439, 0.1563, 0.6494], ["H", "2i", 0.4898, 0.0778, 0.8778], ["H", "2i", 0.4837, 0.8365, 0.5999], ["O", "2i", 0.4302, 0.5721, 0.6074], ["N", "2i", 0.307, 0.6246, 0.2695], ["N", "2i", 0.4199, 0.4868, 0.8109], ["S", "2i", 0.3303, 0.6704, 0.0259]], "relaxed_in": "r²SCAN+rVV10", "starting_structure": "a measured one from the Crystallography Open Database"}, "values": {"filled_shells": {"C 2p": {"electrons_per_atom": 2.8, "centre_eV": -4.89, "lower_mark_eV": -9.3, "upper_mark_eV": -1.2}, "H 1s": {"electrons_per_atom": 0.7, "centre_eV": -5.65, "lower_mark_eV": -9.7, "upper_mark_eV": -3.2}, "O 2p": {"electrons_per_atom": 4.6, "centre_eV": -3.89, "lower_mark_eV": -7.4, "upper_mark_eV": -1.3}, "N 2p": {"electrons_per_atom": 3.6, "centre_eV": -6.41, "lower_mark_eV": -10.8, "upper_mark_eV": -1.3}, "S 3p": {"electrons_per_atom": 4.4, "centre_eV": -1.39, "lower_mark_eV": -4.9, "upper_mark_eV": -0.1}}, "shares_within_0.3_eV_of_the_valence_band_top_percent": {"S 3p": 56, "C 2p": 31, "N 2p": 10, "H 1s": 1, "the rest": 2}, "shares_within_0.3_eV_of_the_conduction_band_bottom_percent": {"C 2p": 68, "O 2p": 12, "S 3p": 9, "N 2p": 5, "H 1s": 1, "the rest": 4}, "shares_of_the_highest_filled_state_percent": {"S 3p": 57, "C 2p": 29, "N 2p": 11, "H 1s": 1, "the rest": 2}, "shares_of_the_lowest_empty_state_percent": {"C 2p": 69, "O 2p": 12, "S 3p": 8, "N 2p": 5, "H 1s": 2, "the rest": 4}}, "ground_state": {"method": "r²SCAN+rVV10", "program": "our DFT code", "energy_above_hull_meV_per_atom": 155, "magnetic_order": "none"}, "notes_on_the_results": {"notes": ["What a shell has below the lowest energy that is counted, as in the 2s bands of N, O and F, is left out, so its count can be short. That limit may run through a band here, so the marks and centres of N 2p may depend on it.", "The remaining notes are on the crystal's structure and ground state.", "Its volume ends 7% smaller than in the measured structure from which it began. The calculation leaves out thermal and zero-point expansion."]}, "run_times": {"this_property": ["Our DFT code, r²SCAN+rVV10 single point with density of states (72 atoms, 36 k-points, 270-point k-mesh for the density of states): 5.1 min on 16 vCPUs (Intel Xeon)."]}}